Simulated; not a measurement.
{"formula": "HfOS", "space_group": "P2_13", "property": "point defect", "of": {"defect": "Dy on Hf's site"}, "method": {"name": "HSE06 supercell at one k-point, with the atoms held where r²SCAN left them after a search in PBEsol, and corrected for its size, with the 4f electrons of Dy held in the core, as many as Dy³⁺ has", "program": "VASP 6.6.1, with our DFT code for the band gap and the permittivities, and pydefect 0.10.1 for the correction", "known_error": "This sort of defect wasn't checked systematically, but donors' levels deeper than 0.1 eV were 0.3 eV from measured ones on average, and anion vacancies' 0.5 eV; any level at which the 4f shell of Dy gains or loses an electron is missing, and so is any charge that needs one; it binds localised holes less deeply than our study in r²SCAN, by up to 2 eV in the widest gaps."}, "notes": ["Charges from +1 to −1 were calculated, in a supercell of 48 atoms whose images lie 9.8 Å apart. There, at one mean-value k-point, away from Γ, VASP relaxed six defect structures with PBEsol, and then, with r²SCAN, the best at each charge that the defect held. A relaxation stops, often at its first step in the second functional, once it is predicted to gain under 4 meV more in the first or 8 meV in the second, and that gain is counted. One that runs out of steps may have up to 50 meV left. The size correction (after Kumagai and Oba) uses a static permittivity of 15.4.", "The 4f electrons of Dy are held in the core, so any band edge, level or trapping that they would bring is left out.", "Only the nearest neighbours are listed, so longer bonds may be left out.", "The remaining notes are on the crystal's structure and ground state.", "The gap in r²SCAN is typically 20 to 30% too narrow, by our tests.", "With spin–orbit coupling a gap in r²SCAN is usually too narrow, so it needn't be nearer the real one than the gap without."], "caution": "Some of these results are doubtful; see the notes after them.", "values": {"host_band_gap_eV": 4.01, "stable_charges": [0, -1], "further_charges_may_be_stable": true, "transition_levels": [{"charges": "0/-1", "above_valence_band_eV": 0.1, "below_conduction_band_eV": 3.91}]}, "structure": {"cell": {"a": 5.681}, "sites": [["Hf", "4a", 0.32, 0.32, 0.32], ["O", "4a", 0.9048, 0.9048, 0.9048], ["S", "4a", 0.5812, 0.5812, 0.5812]], "relaxed_in": "r²SCAN", "starting_structure": "a calculated one from the Materials Project"}, "ground_state": {"method": "r²SCAN", "program": "our DFT code", "energy_above_hull_meV_per_atom": 0, "magnetic_order": "none"}, "notes_on_the_results": {"notes": ["VASP then ran HSE06 on two of the defect's structures and on the perfect cell, with the atoms held. Those are the states that were stable in r²SCAN or might become so, and the hybrid hasn't tested any other charge. The valence-band top is the perfect cell's highest level, moved by r²SCAN's step from its k-point to the true top, and the gap of 4.0 eV is HSE06's by our DFT code. These values leave out spin–orbit coupling, which narrows the ground state's gap by 0.11 eV.", "As the Fermi level rises through the gap, the defect's charge goes from 0 to −1. (0/−1) lies 0.10 eV above the valence-band top and 3.91 eV below the conduction-band bottom. No positive state was found to be stable in the gap (but no starting structure put a second hole into the first one's distortion).", "Counting from the valence-band top, the study from r²SCAN's energies, in the same gap, has (0/−1) at 0.29 eV. That study's energy at a charge of 0 isn't plain r²SCAN's, whose self-interaction tends to spread a carrier. The trapped hole's energy is taken from its orbital, as calculated in the same structure without that carrier.", "At a charge of −1, it has 3 O at 2.21 Å and 4 S at 2.68 to 2.79 Å, where Hf had 3 O at 2.08 Å and 4 S at 2.57 to 2.71 Å. At a charge of 0, with one unpaired electron and 49% of the atoms' spin on one S, it has 3 O at 2.22 to 2.35 Å and 4 S at 2.66 to 2.86 Å, where Hf had 3 O at 2.08 Å and 4 S at 2.57 to 2.71 Å.", "HSE06 often makes so wide a gap too narrow, by a few tenths of an eV or, in the widest, by over 2 eV, so levels may lie further from one edge or both than is given, and one just inside the true gap may be missed.", "The remaining notes are on the crystal's structure and ground state.", "Learned potentials relaxed some other structures of this formula and put them higher, and DFT didn't calculate them, so one may still be lower."]}, "run_times": {"this_property": ["Our DFT code, r²SCAN single point (12 atoms, 54 k-points): 14 s on 4 vCPUs (Intel Xeon).", "Our DFT code, HSE06 single point with band energies (12 atoms, 32 k-points, bands at 2 k-points): 25 s on 16 vCPUs (AMD EPYC).", "Our DFT code, r²SCAN single point with band energies (12 atoms, 5×5×5 k-mesh, bands at 4 k-points): 9 s on 4 vCPUs (AMD EPYC).", "Our DFT code, r²SCAN DFPT Γ-point phonons, permittivity and Born charges with their ground state (12 atoms, 54 k-points, further k-points of its own for the field's response): 19 s on 16 vCPUs (AMD EPYC).", "pydefect, finite-size charge corrections, 13 runs: 2 to 4 s each on 4 vCPUs, summing to 37 s.", "Its runs, timed or not, include those on the perfect crystal, and the semilocal search for the defect's structures."]}}